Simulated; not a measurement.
{"material": "amorphous SiO₂/largely crystalline HfO₂ with an oxide layer of 75% Nd and 25% Dy", "family": "dipole layers between amorphous silica and largely crystalline hafnia", "design": {"dopant": "Dy", "codopant": "Nd", "share": 75}, "added_cations_1e14_per_cm2": {"Dy": 1.81, "Nd": 5.44}, "method": "Learned potentials made this structure. NEP89 quenched the two films, and PET-MAD relaxed them, and then, with every mass set to 25 u, melted the middle of the stack at 5000 K, held it at 3200 K for 4.5 ps, cooled it to 1400 K in 9 ps and then to 100 K, and relaxed it. r²SCAN in our DFT code at 500 eV (PAW, Γ point, dipole correction) then relaxed it for up to 12 steps, towards 0.12 eV/Å. Atoms tagged 0 stayed where the potentials put them, and those tagged 2 moved as one body. The undoped stacks' and crystalline oxides' values were calculated beforehand in our DFT code, with the same PAW files. A threshold shift is the vacuum step of a blank, which is the same stack with a layer of HfO₂, less this stack's. The learned potential is poor for open 4f shells, so it melted Y in place of Dy, and only the DFT relaxation tells the two apart. There Dy is trivalent, with its 4f electrons held in the core, so their levels are left out of the gap. The learned potential is poor for open 4f shells, so it melted La in place of Nd, and only the DFT relaxation tells the two apart. There Nd is trivalent, with its 4f electrons held in the core, so their levels are left out of the gap.", "check_against_measurements": "This method missed its check: for six elements, differences between mean shifts were 0.32 V off, where 0.25 was allowed and predicting no change gives 0.44. That supports a large change's direction, and not its size. The other quantities are unchecked. Measured with Dy alone, in other stacks: about −0.25 V from a 1 nm cap, of which an unknown share reached the interface (Van Elshocht et al., Journal of Vacuum Science and Technology B 27, 209, 2009). No measured shift was compared for Nd.", "limits": "There is no silicon channel, gate metal or fixed charge, and the layer was put at the interface by hand. The potentials have no explicit long-range electrostatics. PET-MAD's energies favour large dipoles more than r²SCAN's do, so it probably exaggerates differences between layers. The slab's free faces can set its gap. The melt's height is fixed by an assumed volume for each oxide, which the added thickness mostly repeats.", "note": "This is one small glass. Its step scatters from glass to glass by 0.6 to 1.2 V, depending on the layer, so only the mean of many is a prediction. A state's shares are as our DFT code divides it among the atoms, and another division would give other shares.", "caution": "Some of these results are doubtful; see the notes after them.", "zero_of_the_shifts": "The blank only adds HfO₂ to HfO₂, which should shift nothing, yet its vacuum step lies 0.26 ± 0.05 V from that of the stack with no layer, for an unknown cause. So the zero of these shifts is unsure by about that much, and those from the blank were mostly more negative than the measured ones.", "threshold_shift_of_all_cells_V": {"mean": -0.584, "standard_error": 0.072, "cells": 128, "mean_from_the_stack_with_no_layer": -0.319}, "r2SCAN": {"vacuum_step_hafnia_less_silica_eV": 1.358, "slab_gap_eV": 2.364, "highest_filled_state_shares": {"Si": 0.0, "O": 0.94, "Hf": 0.05, "Dy": 0.0, "Nd": 0.0}, "lowest_empty_state_shares": {"Si": 0.32, "O": 0.68, "Hf": 0.0, "Dy": 0.0, "Nd": 0.0}, "threshold_shift_V": -3.199, "largest_force_left_eV_per_angstrom": 1.834, "dopants": {"Dy": {"effective_coordination_number": 5.56, "oxygen_bond_angstrom": 2.258, "share_of_its_oxygens_on_Si": 0.73, "share_of_its_oxygens_on_Hf": 0.27}, "Nd": {"effective_coordination_number": 5.81, "oxygen_bond_angstrom": 2.423, "share_of_its_oxygens_on_Si": 0.44, "share_of_its_oxygens_on_Hf": 0.48}}, "Si_O_Si_bridges": 41, "oxygens_on_one_Si": 14, "O_O_bonds": 0}, "structure_from_the_learned_potentials": {"cell_angstrom": [10.5, 10.5, 30.0], "elements": "Si O O O O Si Si O O O Si O Si O O Si Si O Si Si O O O O O O O Si O O Si O O O O O O O Si O Si Si O O Si O Si O O O O Si O O O O Si O O O Si O O Si O O Si O O Si Si Si O O O O Hf O O Hf Hf O O O O O Hf O O O O O Hf O O O Hf O O O O O O Hf O O Hf Hf Hf O O O O O Hf O O Hf Hf Hf O O Hf O O Hf O O O O Hf Hf O O Hf O Hf O Hf Hf O Hf Hf O O O Dy O O O Nd O Nd O Nd O Dy O Nd Nd Nd O O O", "tags": "11111010010010001101010101001101001111001001101010010010000111100101101111211121121112111212112221221111212212122111111222222121212211222212222211111111111111111111", "positions_angstrom": [[9.172, 1.856, 17.7], [5.444, 8.683, 10.152], [2.43, 8.061, 14.635], [4.073, 7.905, 12.263], [3.465, 8.293, 17.265], [1.683, 9.349, 6.2], [9.187, 6.803, 9.902], [3.358, 4.165, 8.795], [4.925, 0.256, 5.957], [8.424, 8.019, 10.614], [9.61, 0.079, 6.384], [5.833, 0.377, 8.424], [0.49, 2.347, 13.016], [0.012, 7.313, 9.076], [5.95, 8.423, 5.628], [5.747, 9.278, 8.694], [7.199, 1.341, 9.658], [0.079, 3.488, 11.942], [7.364, 8.308, 6.472], [4.741, 2.546, 11.332], [2.105, 6.207, 8.043], [0.847, 5.731, 12.992], [8.967, 1.576, 6.206], [7.372, 9.421, 12.75], [4.511, 8.769, 7.748], [1.475, 9.085, 12.371], [7.072, 8.589, 8.055], [4.584, 9.181, 6.154], [7.667, 10.456, 10.217], [1.077, 1.154, 12.092], [1.116, 0.447, 8.505], [4.918, 5.704, 13.856], [8.209, 4.13, 6.896], [3.106, 8.949, 5.476], [2.928, 0.015, 14.005], [0.391, 9.748, 14.739], [6.195, 2.124, 10.588], [4.31, 1.704, 12.653], [8.014, 2.541, 7.128], [8.266, 6.064, 8.796], [4.831, 7.344, 10.974], [0.682, 6.831, 7.671], [0.907, 7.991, 6.593], [9.658, 10.051, 11.7], [3.238, 1.611, 13.905], [1.533, 2.036, 8.49], [8.218, 9.399, 11.413], [8.243, 2.182, 8.7], [1.605, 5.12, 10.505], [2.145, 10.183, 7.511], [6.48, 2.259, 6.72], [0.741, 10.212, 11.492], [10.131, 0.107, 7.941], [10.202, 5.732, 7.015], [4.947, 4.063, 11.782], [7.892, 6.78, 6.303], [8.597, 5.654, 7.246], [3.987, 2.076, 7.53], [8.492, 9.428, 6.064], [9.591, 5.708, 10.991], [0.408, 5.044, 11.642], [3.818, 6.482, 10.002], [7.258, 4.582, 13.265], [5.31, 1.259, 7.161], [0.48, 10.253, 5.505], [3.654, 2.107, 10.185], [3.064, 2.584, 8.728], [1.218, 10.254, 9.95], [1.926, 2.648, 13.83], [2.675, 5.5, 9.363], [1.736, 9.356, 13.994], [5.905, 5.172, 12.683], [7.13, 8.071, 20.764], [3.719, 5.502, 20.84], [2.008, 9.382, 22.71], [6.353, 7.646, 15.651], [7.328, 9.516, 19.27], [6.372, 0.267, 15.175], [9.007, 9.382, 22.708], [3.904, 9.4, 18.804], [2.009, 6.682, 20.194], [3.759, 9.055, 24.523], [3.661, 8.008, 20.252], [4.214, 3.996, 17.075], [0.463, 2.83, 20.624], [2.004, 1.409, 22.508], [0.192, 9.908, 18.869], [7.194, 5.002, 16.859], [3.855, 2.787, 20.666], [5.507, 4.13, 22.708], [7.124, 0.264, 20.887], [9.008, 4.134, 22.712], [5.467, 6.953, 20.393], [0.006, 1.022, 17.308], [3.757, 1.363, 24.463], [0.256, 6.615, 24.473], [3.759, 10.494, 22.992], [2.431, 5.619, 18.548], [7.258, 6.614, 24.468], [2.009, 4.133, 22.707], [9.236, 8.839, 19.834], [5.542, 0.351, 18.645], [3.886, 0.266, 20.797], [5.58, 1.621, 20.41], [0.26, 3.804, 24.522], [8.49, 6.257, 18.664], [5.507, 7.909, 24.098], [0.257, 10.496, 22.993], [7.309, 4.445, 19.027], [7.256, 3.804, 24.524], [0.208, 5.954, 20.81], [0.257, 9.057, 24.522], [9.005, 1.41, 22.512], [1.023, 8.015, 18.9], [3.852, 4.133, 19.129], [7.301, 5.538, 20.823], [2.408, 2.767, 18.562], [9.201, 2.037, 20.562], [8.925, 6.977, 20.477], [9.007, 7.91, 24.099], [9.009, 6.661, 22.514], [3.759, 6.613, 24.47], [5.507, 2.658, 24.098], [5.505, 1.409, 22.512], [0.257, 1.363, 24.465], [2.129, 1.648, 20.284], [7.256, 9.055, 24.523], [5.798, 8.247, 18.706], [5.505, 6.657, 22.515], [9.042, 3.22, 18.589], [9.008, 2.658, 24.098], [2.007, 7.911, 24.102], [7.4, 2.928, 20.61], [8.191, 2.028, 16.423], [0.258, 5.248, 22.999], [5.508, 9.38, 22.706], [3.758, 5.247, 22.997], [7.258, 1.362, 24.469], [7.868, 7.164, 16.872], [7.258, 5.245, 22.997], [2.006, 6.661, 22.517], [2.008, 2.658, 24.094], [7.259, 10.496, 22.995], [3.757, 3.804, 24.522], [9.789, 2.084, 14.028], [0.277, 0.3, 20.688], [2.174, 3.442, 16.386], [2.663, 5.551, 15.528], [8.699, 0.786, 18.912], [3.803, 2.06, 15.319], [4.674, 6.232, 16.589], [8.338, 9.089, 17.376], [8.834, 4.377, 15.108], [2.146, 0.042, 18.863], [8.766, 0.067, 15.032], [5.736, 3.02, 18.84], [2.856, 6.316, 13.46], [0.279, 4.464, 16.267], [5.695, 2.009, 16.665], [5.4, 9.078, 14.125], [1.074, 6.775, 16.622], [6.035, 6.371, 11.509], [5.491, 5.579, 18.917], [9.328, 6.767, 15.709]]}, "structure_after_r2SCAN": {"cell_angstrom": [10.5, 10.5, 30.0], "elements": "Si O O O O Si Si O O O Si O Si O O Si Si O Si Si O O O O O O O Si O O Si O O O O O O O Si O Si Si O O Si O Si O O O O Si O O O O Si O O O Si O O Si O O Si O O Si Si Si O O O O Hf O O Hf Hf O O O O O Hf O O O O O Hf O O O Hf O O O O O O Hf O O Hf Hf Hf O O O O O Hf O O Hf Hf Hf O O Hf O O Hf O O O O Hf Hf O O Hf O Hf O Hf Hf O Hf Hf O O O Dy O O O Nd O Nd O Nd O Dy O Nd Nd Nd O O O", "tags": "11111010010010001101010101001101001111001001101010010010000111100101101111211121121112111212112221221111212212122111111222222121212211222212222211111111111111111111", "positions_angstrom": [[9.947, 2.625, 16.9], [5.464, 8.705, 10.151], [2.252, 8.092, 14.746], [4.039, 7.984, 12.253], [4.349, 9.265, 16.306], [1.683, 9.349, 6.2], [9.184, 6.787, 9.9], [3.358, 4.165, 8.795], [4.925, 0.256, 5.957], [8.445, 7.967, 10.683], [9.61, 0.079, 6.384], [5.833, 0.377, 8.424], [0.714, 2.317, 12.66], [0.012, 7.313, 9.076], [5.95, 8.423, 5.628], [5.747, 9.278, 8.694], [7.205, 1.299, 9.626], [0.461, 3.298, 11.36], [7.364, 8.308, 6.472], [4.771, 2.478, 11.247], [2.105, 6.207, 8.043], [0.595, 5.416, 12.97], [8.967, 1.576, 6.206], [7.474, 9.586, 12.733], [4.511, 8.769, 7.748], [1.458, 8.935, 12.416], [7.072, 8.589, 8.055], [4.584, 9.181, 6.154], [7.726, 10.421, 10.149], [1.305, 0.988, 11.96], [1.116, 0.447, 8.505], [4.529, 5.584, 13.639], [8.209, 4.13, 6.896], [3.106, 8.949, 5.476], [2.986, 0.006, 13.894], [0.466, 10.114, 14.677], [6.261, 2.124, 10.564], [4.454, 1.582, 12.543], [8.014, 2.541, 7.128], [8.266, 6.064, 8.796], [4.802, 7.388, 10.986], [0.682, 6.831, 7.671], [0.907, 7.991, 6.593], [9.756, 10.018, 11.588], [3.36, 1.594, 13.775], [1.533, 2.036, 8.49], [8.269, 9.413, 11.393], [8.243, 2.182, 8.7], [1.677, 5.37, 10.607], [2.145, 10.183, 7.511], [6.48, 2.259, 6.72], [0.844, 10.068, 11.44], [10.131, 0.107, 7.941], [10.202, 5.732, 7.015], [4.787, 4.036, 11.572], [7.892, 6.78, 6.303], [8.597, 5.654, 7.246], [3.987, 2.076, 7.53], [8.492, 9.428, 6.064], [9.552, 5.565, 10.877], [0.386, 4.91, 11.49], [3.834, 6.528, 9.936], [6.944, 4.396, 13.211], [5.31, 1.259, 7.161], [0.48, 10.253, 5.505], [3.681, 2.021, 10.119], [3.064, 2.584, 8.728], [1.264, 10.111, 9.876], [2.092, 2.657, 13.537], [2.675, 5.5, 9.363], [1.732, 9.427, 14.04], [5.662, 5.113, 12.583], [7.794, 8.667, 19.995], [4.372, 6.107, 20.147], [2.641, 9.948, 21.996], [6.437, 7.659, 15.043], [7.961, 10.072, 18.425], [6.563, 0.777, 14.827], [9.64, 9.948, 21.994], [4.578, 10.076, 18.078], [2.66, 7.367, 19.56], [4.391, 9.622, 23.808], [4.298, 8.634, 19.533], [4.566, 4.41, 16.467], [0.914, 3.176, 20.002], [2.637, 1.975, 21.794], [0.907, 10.49, 18.133], [7.635, 5.134, 16.273], [4.432, 3.324, 20.028], [6.14, 4.696, 21.994], [7.883, 0.853, 20.096], [9.641, 4.7, 21.998], [6.083, 7.551, 19.668], [0.802, 1.764, 16.666], [4.39, 1.929, 23.748], [0.889, 7.181, 23.759], [4.392, 11.061, 22.278], [3.033, 6.267, 17.922], [7.891, 7.18, 23.754], [2.642, 4.7, 21.993], [9.855, 9.263, 18.757], [6.183, 0.97, 17.937], [4.547, 0.796, 20.102], [6.167, 2.158, 19.727], [0.893, 4.37, 23.807], [9.112, 6.672, 17.898], [6.14, 8.475, 23.384], [0.889, 11.063, 22.279], [7.832, 4.892, 18.398], [7.889, 4.37, 23.809], [0.827, 6.593, 20.008], [0.89, 9.623, 23.807], [9.638, 1.976, 21.797], [1.798, 8.635, 18.184], [4.412, 4.698, 18.539], [7.881, 6.12, 20.098], [2.78, 3.557, 18.154], [9.626, 2.417, 19.789], [9.489, 7.52, 19.727], [9.64, 8.476, 23.385], [9.642, 7.227, 21.8], [4.392, 7.18, 23.756], [6.14, 3.224, 23.384], [6.138, 1.975, 21.798], [0.89, 1.93, 23.75], [2.66, 2.218, 19.673], [7.888, 9.621, 23.808], [6.353, 8.854, 18.067], [6.138, 7.223, 21.8], [9.521, 3.713, 18.084], [9.64, 3.224, 23.383], [2.639, 8.477, 23.388], [7.894, 3.459, 20.013], [8.691, 2.485, 15.827], [0.891, 5.815, 22.285], [6.141, 9.946, 21.992], [4.391, 5.813, 22.283], [7.891, 1.928, 23.755], [7.999, 7.381, 16.211], [7.891, 5.812, 22.282], [2.639, 7.227, 21.803], [2.64, 3.224, 23.38], [7.892, 11.062, 22.281], [4.39, 4.37, 23.808], [9.85, 2.283, 13.466], [0.912, 0.68, 19.988], [2.442, 3.52, 16.02], [2.42, 5.62, 15.231], [9.424, 1.274, 17.965], [3.978, 2.111, 15.131], [4.566, 6.597, 15.938], [8.451, 9.377, 16.451], [9.038, 4.6, 14.445], [2.829, 0.742, 18.152], [8.765, 0.354, 14.571], [6.222, 3.589, 18.206], [2.545, 6.489, 13.271], [0.223, 4.166, 16.022], [6.191, 2.72, 15.986], [5.366, 9.543, 14.228], [0.827, 6.539, 16.57], [5.962, 6.345, 11.493], [6.051, 6.215, 18.117], [9.501, 6.864, 15.09]]}, "notes_on_the_results": {"known_limit": "Where our DFT code holds a lanthanide's 4f shell in the core, it uses pslibrary's PAW files with an added f projector. That projector was set by agreement with VASP, so a repeat in VASP isn't wholly independent. "}, "run_times": ["melt and quench of 2 cells with the learned potential PET-MAD, 64 runs (164 atoms): 2,217 to 6,336 s each on 4 vCPUs (AMD EPYC, Intel Xeon).", "r²SCAN relaxation in our DFT code, 128 runs (164 atoms): 153 to 1,060 s each on 16 vCPUs (AMD EPYC, Intel Xeon).", "HSE06 single point in our DFT code, 4 runs (164 atoms): 430 to 1,171 s each on 16 vCPUs (AMD EPYC, Intel Xeon)."]}